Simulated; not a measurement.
{"formula": "CaPt4P2", "space_group": "P4_2/mnm", "property": "relaxed structure and formation energy", "method": {"name": "r²SCAN", "program": "our DFT code", "known_error": "On compounds other than oxides and halides in our tests, it missed measured formation enthalpies by 0.06 eV per atom and volumes by 1.6% on average. Its competing phases and elements may have used any of our builds. Put on one zero, their energies agreed within 0.13 meV per atom in nine of ten, but about one magnetic run in fifty ended in another state."}, "notes": ["A learned potential took the relaxation's first steps, and DFT finished it. No distortion of lower symmetry was looked for, except any that an order of spins or orbitals brings, so the crystal may be unstable against one.", "The values with spin–orbit coupling rest on a further run, with no atom moved. All the others leave it out. In our tests on six compounds, our DFT code and VASP differed by 0.01 eV per atom on average in the coupling's effect on the formation energy.", "The hull is built from a list of measured and predicted phases of these elements, in the same method. Most of those were relaxed by a learned potential and then loosely by DFT, which in a few left the potential's cell as it was.", "In our tests the cohesive energies of 22 transition metals missed by 0.4 eV per atom on average, and a compound carries its elements' errors in proportion.", "The states at the Fermi level are averaged over about 0.1 eV.", "The formation energy is relative to fcc Ca, fcc Pt and black P (measured enthalpies usually start from red P or else from white P, which lies higher).", "Our list of phases has no other structure of this formula, so none was compared."], "structure": {"cell": {"a": 7.823, "c": 3.698}, "sites": [["Ca", "2a", 0, 0, 0], ["Pt", "8i", 0.1869, 0.5661, 0], ["P", "4f", 0.2707, 0.2707, 0]], "relaxed_in": "r²SCAN", "before_relaxation": {"source": "a calculated one from the Alexandria database", "space_group": "P4_2/mnm", "cell": {"a": 7.874, "c": 3.729}, "sites": [["Ca", "2a", 0, 0, 0], ["Pt", "8i", 0.1865, 0.5666, 0], ["P", "4f", 0.2709, 0.2709, 0]]}}, "values": {"formation_energy_eV_per_atom": -0.758, "energy_above_hull_meV_per_atom": 121, "cohesive_energy_eV_per_atom": 5.27, "band_gap_eV": 0.0, "states_at_fermi_level_per_eV_per_atom": 0.37, "unenhanced_sommerfeld_coefficient_mJ_per_K2_per_mol_of_atoms": 0.88, "density_g_per_cm3": 12.95, "volume_Å3_per_atom": 16.16, "magnetic_order": "none", "formation_energy_with_spin_orbit_eV_per_atom": -0.731, "band_gap_with_spin_orbit_eV": 0.0, "states_at_fermi_level_with_spin_orbit_per_eV_per_atom": 0.4, "dimensions_of_bonding": 3, "is_polar": false, "nearest_neighbours_Å": {"Pt–P": 2.4, "Ca–P": 2.99}, "neighbours": {"Ca": "6 P (2 at 2.99 and 4 at 3.14 Å) and 8 Pt at 3.11 Å [CaP₆ octahedron, angles 72 to 108°]", "Pt": "3 P (1 at 2.40 and 2 at 2.47 Å), 6 Pt (1 at 2.73, 4 at 2.87 and 1 at 3.10 Å) and 2 Ca at 3.11 Å", "P": "6 Pt (2 at 2.40 and 4 at 2.47 Å) and 3 Ca (1 at 2.99 and 2 at 3.14 Å)"}, "shortest_distances_of_other_pairs_Å": {"Ca–Ca": 3.7}, "lowest_mixture_of_other_formulas": [{"formula": "CaPt3P", "space_group": "P4/nmm", "share_of_atoms": 0.571, "formation_energy_eV_per_atom": -0.967, "structure_is_by_analogy": true}, {"formula": "CaPt6P2", "space_group": "Pa-3", "share_of_atoms": 0.257, "formation_energy_eV_per_atom": -0.737, "structure_is_by_analogy": true}, {"formula": "PtP2", "space_group": "Pa-3", "share_of_atoms": 0.171, "formation_energy_eV_per_atom": -0.794, "structure_is_from": "the Materials Project"}], "energy_above_that_mixture_meV_per_atom": 121}, "notes_on_the_results": {"notes": ["Through its 6 P, Ca shares edges with 2 Ca and 12 Pt, and corners with 8 Ca (Ca–P–Ca 144°) and 12 Pt. Through its 3 P, Pt shares edges with 3 Ca and 1 Pt, and corners with 3 Ca and 13 Pt (Pt–P–Pt 72 to 137°).", "No lower state came from starting with parallel spins."]}, "run_times": {"relaxation_and_ground_state": ["The learned potential PET-MAD, first guess at the structure, which DFT may not use (14 atoms): 26 s on 4 vCPUs (AMD EPYC).", "Our DFT code, r²SCAN single point, 5 runs (14 atoms): from 12 s (54 k-points, spin-polarised) to 34 s (160 k-points, spin-polarised, light settings) on 4 vCPUs (Intel Xeon), summing to 2.2 min.", "Our DFT code, r²SCAN relaxation, 2 runs (14 atoms, 5 steps): 16 s (400 k-points) and 18 s (160 k-points) on 16 vCPUs (Intel Xeon).", "Our DFT code, r²SCAN single point with band energies (14 atoms, 192 k-points, bands at 118 k-points): 20 s on 16 vCPUs (Intel Xeon).", "Our DFT code, r²SCAN single point with density of states (14 atoms, 108 k-points, 864-point k-mesh for the density of states): 20 s on 16 vCPUs (Intel Xeon).", "Our DFT code, r²SCAN+SOC single point with density of states (14 atoms, 108 k-points, 864-point k-mesh for the density of states): 41 s on 16 vCPUs (Intel Xeon).", "Together these used 41 vCPU-minutes."]}}